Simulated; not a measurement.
{"formula": "Li4CrW3O12", "space_group": "P1", "property": "refractive index and optical absorption", "method": {"name": "r²SCAN+U by independent particles, moved to HSE06's gap, without excitons, local fields, phonons or spin–orbit coupling", "program": "dft", "known_error": "We have no test on magnets, and in our tests on 54 other crystals with direct gaps over 1.2 eV, it missed the refractive index measured below the gap by 3% on average."}, "notes": ["In a magnet one shift for all transitions is crude, and those within an ion's own shell, which colour many such crystals, are missing. If p, d or f levels of W form a band edge, spin–orbit coupling mixes them, which can brighten a weak or forbidden transition, though not one that parity forbids, and can shrink the spread between polarisations.", "Spin–orbit coupling, which is left out, may change the gap and this spectrum.", "The onsets share the error of HSE06's gap. In our tests on 44 magnetic insulators of 3d metals, HSE06 missed the measured gap, mostly an edge of absorption, by 0.7 eV on average, and was usually too wide.", "The remaining notes are on the crystal's structure and ground state.", "The gap in r²SCAN+U may be too narrow, but a U on Mo or W can also open a gap in a crystal that is really a metal.", "The magnetic orders were compared without spin–orbit coupling, which is strong on W, and can change which is lowest.", "r²SCAN+U can choose the wrong magnetic order, or give one to a crystal that really has none."], "caution": "Some of these results are doubtful; see the notes after them.", "structure": {"cell": {"a": 5.05, "b": 5.383, "c": 7.423, "alpha": 94.54, "beta": 90.29, "gamma": 90.03}, "sites": [["Li", "1a", 0, 0, 0], ["Li", "1a", 0.004, 0.106, 0.4177], ["Li", "1a", 0.4893, 0.4645, 0.0068], ["Li", "1a", 0.5122, 0.4678, 0.481], ["Cr", "1a", 0.5026, 0.0542, 0.1987], ["W", "1a", -0.0092, 0.5546, 0.7229], ["W", "1a", 0.0128, 0.5638, 0.2233], ["W", "1a", 0.4998, 0.0462, 0.6989], ["O", "1a", 0.1323, 0.5558, 0.4557], ["O", "1a", 0.1781, 0.8592, 0.762], ["O", "1a", 0.1914, 0.2624, 0.1413], ["O", "1a", 0.298, 0.7454, 0.1364], ["O", "1a", 0.3015, 0.3733, 0.7626], ["O", "1a", 0.3882, 0.0716, 0.4578], ["O", "1a", 0.6154, 0.0669, 0.9398], ["O", "1a", 0.6925, 0.7317, 0.6353], ["O", "1a", 0.7047, 0.369, 0.2567], ["O", "1a", 0.8178, 0.2559, 0.6306], ["O", "1a", 0.8198, 0.8625, 0.2517], ["O", "1a", 0.867, 0.5598, 0.9515]], "relaxed_in": "r²SCAN+U (U = 1 eV on Cr and 3 eV on W)", "starting_structure": "a calculated one from the Alexandria database"}, "values": {"refractive_index_at_long_wavelengths": 2.5, "electronic_permittivity": 6.23, "refractive_index_at_589_nm": 2.28, "refractive_index_at_589_nm_by_polarisation": {"at 32° from b": 2.11, "at 31° from a": 2.22, "along c": 2.57}, "birefringence_at_long_wavelengths": 0.237, "birefringence_at_589_nm": 0.461, "abbe_number": null, "onset_of_direct_absorption_at_1_per_μm_eV": 1.4, "onset_above_band_gap_eV": 0.34, "onset_of_direct_absorption_at_10_per_μm_eV": 1.83, "direct_absorption_at_589_nm_per_μm": 9.3, "efficiency_of_an_ideal_solar_cell_0.5_μm_thick_by_direct_absorption_percent": 23.0}, "ground_state": {"method": "r²SCAN+U", "program": "dft", "energy_above_hull_meV_per_atom": 35, "magnetic_order": "antiferromagnetic"}, "notes_on_the_results": {"notes": ["Every transition is moved down by 0.12 eV, which makes the least direct gap 1.17 eV, as in HSE06. The band gap in HSE06 is 1.06 eV, and without phonons nothing is absorbed between the two.", "The transition across r²SCAN+U's least direct gap is weak: its Kane energy 2|p|²/m is 0.03 eV, as a mean over polarisations. The first transition at that point whose mean Kane energy is 1 eV or more lies 3.01 eV higher.", "Some polarisation reaches 1 per μm at 1.34 eV, and at 2.51 eV all of them do, a spread of 1.17 eV. The first polarisation lies at 12° from a and the last at 17° from c, 89° apart.", "Up to 8 eV, the mean ε₂, smoothed by 0.1 eV, has peaks of 3.4 at 1.9 eV, 2.1 at 3.0 eV and 8.5 at 4.8 eV.", "Light of 589 nm lies above the direct gap, so the index there is the real part of a complex one, which we haven't tested and which can change fast with the wavelength. The mean index doesn't rise from 656 nm to 486, where it is 2.80 and 2.61, so it has no Abbe number.", "Sunlight (AM1.5G) offers 45.4 mA/cm² above the band gap of 1.06 eV, of which a film 500 nm thick on a mirror, with no reflection at its front, absorbs 33.0 by direct transitions. With only the radiative loss of a perfect absorber with that gap, a film's efficiency would be 23.0%.", "HSE06 can hold up moments and open a false gap in a compound of a 4d or 5d metal that is really a metal, as many ruthenates and molybdates are.", "The remaining notes are on the crystal's structure and ground state.", "Learned potentials relaxed some other structures of this formula and put them higher, and DFT didn't calculate them, so one may still be lower."]}, "run_times": {"this_property": ["HSE06 single point with band energies, 2 runs (40 atoms, 18 k-points, bands at 6 k-points, spin-polarised): 77 s to 3.4 min each on 16 vCPUs.", "PBEsol+U single point, 2 runs (40 atoms, 8 k-points, spin-polarised): 17 to 29 s each on 4 vCPUs.", "PBEsol+U search for the lowest filling of the orbitals (40 atoms, 8 k-points, spin-polarised, light settings): 3.6 min on 4 vCPUs (Intel Xeon).", "r²SCAN+U single point with independent-particle optics (40 atoms, 100 k-points, 50-point k-mesh for the optics, 278 bands, k·p interpolation between the k-points, spin-polarised): 4.6 min on 16 vCPUs (Intel Xeon).", "r²SCAN+U single point with independent-particle optics (40 atoms, 100 k-points, 1 k-point for the optics, 89 empty bands, spin-polarised): 2.1 min on 16 vCPUs (Intel Xeon).", "Together these used 3.3 vCPU-hours."]}}